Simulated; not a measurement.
{"formula": "Ca3WO6", "space_group": "P2_1/c", "property": "relaxed structure and ground state", "method": {"name": "r²SCAN", "program": "ABINIT 10.8.3", "in_general": "The crystal is relaxed with density functional theory in ABINIT, a plane-wave PAW code, using r²SCAN, a meta-GGA functional, with spin. DFT starts from a learned potential's guess (PET-MAD or PET-OMat) where that lies near the starting structure, and from the starting structure too where the guess goes far. A few collinear magnetic orders are tried wherever a moment survives, and the relaxation keeps the starting symmetry unless such an order lowers it. All this is at 0 K, for perfectly ordered crystals, without zero-point energy, spin–orbit coupling, a Hubbard U or long-range dispersion forces. ABINIT's PAW files are the JTH set, which was made with PBE.", "caveats": ["With this program's PAW files, the formation energies of some oxides, nitrides and fluorides lay 0.04 to 0.07 eV per atom from another program's in tests."]}, "structure": {"cell": {"a": 5.527, "b": 5.814, "c": 9.694, "beta": 124.46}, "sites": [["Ca", "2a", 0, 0, 0], ["Ca", "4e", 0.2266, 0.0584, 0.743], ["W", "2d", 0.5, 0, 0.5], ["O", "4e", 0.1655, 0.1753, 0.4499], ["O", "4e", 0.2609, 0.7248, 0.4278], ["O", "4e", 0.3908, 0.0549, 0.2752]], "relaxed_in": "r²SCAN", "starting_structure": "a measured one from the Crystallography Open Database", "before_relaxation": {"space_group": "P2_1/c", "cell": {"a": 5.552, "b": 5.81, "c": 9.728, "beta": 124.61}, "sites": [["Ca", "2a", 0, 0, 0], ["Ca", "4e", 0.2294, 0.0569, 0.7442], ["W", "2d", 0.5, 0, 0.5], ["O", "4e", 0.1676, 0.1755, 0.4505], ["O", "4e", 0.2641, 0.7248, 0.4306], ["O", "4e", 0.387, 0.0526, 0.2746]]}}, "values": {"volume_Å3_per_atom": 12.84, "density_g_per_cm3": 5.17, "formation_energy_eV_per_atom": -3.05, "band_gap_eV": 3.63, "least_direct_gap_eV": 3.85, "magnetic_order": "none"}, "measured": ["Measured at an unlisted temperature: a = 5.552 Å, b = 5.810 Å, c = 9.728 Å and β = 124.61° (Day et al., Journal of Solid State Chemistry, 2011; COD 1563081). The relaxed volume is 0.6% smaller. In the measured cell, the relaxed fractional coordinates put every atom within 0.03 Å of its measured place."], "notes_on_the_results": {"notes": ["Relaxed Ca₃WO₆: space group P2_1/c, 20 atoms in the primitive cell, 12.84 Å³ per atom, 5.17 g/cm³", "Neighbours: Ca1 has 6 O (2 at 2.27, 2 at 2.32 and 2 at 2.33 Å) [CaO₆ octahedron, angles 85 to 95°]. Ca2 has 8 O at 2.31 to 2.99 Å [1 more O at 3.38 Å]. W has 6 O (2 at 1.92, 2 at 1.93 and 2 at 1.94 Å) [WO₆ octahedron]. O1 has 1 W at 1.92 Å and 4 Ca (2 at 2.27 to 2.34 and 2 at 2.70 to 2.75 Å). O2 has 1 W at 1.94 Å and 4 Ca (3 at 2.33 to 2.56 and 1 at 2.99 Å). O3 has 1 W at 1.93 Å and 3 Ca (1 at 2.31, 1 at 2.32 and 1 at 2.38 Å). The shortest Ca–Ca distance is 3.22 Å and Ca–W 3.29 Å.", "Formation energy: −3.050 eV per atom, from fcc Ca (space group Fm-3m), bcc W (space group Im-3m) and O₂ molecules.", "Magnetism: no moments survive from a start with parallel spins.", "Band gap (r²SCAN): 3.63 eV, indirect, from the zone-boundary point k = (0.5, 0, 0) to Γ. The least direct gap is 3.85 eV, at Γ. Here k is in the reciprocal axes of the conventional cell."]}, "run_times": {"this_calculation": ["ABINIT, r²SCAN single point, 2 runs (20 atoms): 5.1 min (24 k-points, spin-polarised, light settings) and 5.8 min (72 k-points) on 16 vCPUs (AMD EPYC).", "The learned potential PET-OMat, finite-difference Hessian to precondition DFT's relaxation (20 atoms): 8 s on 4 vCPUs (Intel Xeon).", "ABINIT, r²SCAN relaxation (20 atoms, 24 k-points, 2 steps): 5.0 min on 16 vCPUs (AMD EPYC).", "ABINIT, r²SCAN single point with band energies (20 atoms, 36 k-points, bands at 158 k-points): 12 min on 16 vCPUs (AMD EPYC).", "Together these used 7.3 vCPU-hours."]}}